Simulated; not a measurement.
{"formula": "Ba3In11", "space_group": "Immm", "property": "optical response and colour of a metal", "method": {"name": "r²SCAN", "program": "dft", "known_error": "In our tests on 21 metals, its reflectance near 633 nm missed the measured one by 4 percentage points in the median, but by 19 to 28 in copper, TiN and AuAl₂, and in an earlier test by 38 in VN."}, "notes": ["The spectrum is that of independent particles, without local fields or spin–orbit coupling. The free electrons' damping isn't calculated, but taken as 0.1 eV. The transitions between bands are smeared by 0.1 eV, and their lifetimes, which would smooth peaks and dips, are left out.", "A reflectance is a flat surface's at normal incidence, and the colour is that of its mirror reflection in daylight. They and ε are means over polarisations. The film is free-standing and has that mean ε, and the sunlight is AM1.5G. The sphere is far smaller than the wavelength, and a value for a range is a mean over photon energy.", "The lowest plasmon is taken as the first energy at which ε₁ rises through zero with an ε₂ under 2, or under 5 if that zero is sharp. The strongest peak of energy loss can lie far higher. Over 8 eV ε₁ often grazes zero, so the plasmon can be many eV wide, and another zero could have counted. Its energy hasn't been tested against measurement."], "structure": {"cell": {"a": 5.013, "b": 11.308, "c": 14.87}, "sites": [["Ba", "2a", 0, 0, 0], ["Ba", "4i", 0, 0, 0.3156], ["In", "2d", 0.5, 0, 0.5], ["In", "4h", 0, 0.2062, 0.5], ["In", "8l", 0, 0.2747, 0.149], ["In", "8l", 0, 0.3706, 0.3393]], "relaxed_in": "r²SCAN", "starting_structure": "a calculated one from the Alexandria database"}, "values": {"unscreened_plasma_energy_of_free_electrons_eV": 3.91, "least_unscreened_plasma_energy_over_polarisations_eV": 3.38, "polarisation_of_plasmon_and_onset": "along c", "lowest_plasmon_eV": 10.57, "interband_onset_eV": null, "reflectance_percent": {"450 nm": 66, "550 nm": 63, "633 nm": 63, "650 nm": 63}, "permittivity_at_633_nm": {"ε1": -7.9, "ε2": 24}, "interband_ε2": {"0.5 eV": 90, "0.75 eV": 52, "1 eV": 39, "1.25 eV": 32, "1.5 eV": 28, "2 eV": 23, "3 eV": 12, "5 eV": 3.7}, "plasmonic_quality_−ε1/ε2_at_633_nm": 0.33, "colour_CIELAB": {"L*": 84, "a*": 0, "b*": -2, "C*": 2}, "sunlight_absorbed_by_an_opaque_piece_percent": 33, "daylight_through_a_10_nm_film_percent": 19, "width_of_hyperbolic_range_eV": 0.0, "absorption_of_a_small_sphere_in_water_um2_per_um3": {"400 to 700 nm": 14, "700 to 1350 nm": 4.6}, "mean_interband_ε2_from_800_to_2500_nm": 44}, "ground_state": {"method": "r²SCAN", "program": "dft", "energy_above_hull_meV_per_atom": 43, "magnetic_order": "none"}, "notes_on_the_results": {"notes": ["The free electrons' plasma energy is 3.91 eV (4.0 along a, 3.4 along b and 4.3 along c). The plasmon is given for light polarised along c, where the crystal conducts best. With the transitions between bands, the lowest plasmon lies at 10.57 eV, where that polarisation's ε₁ rises through zero and ε₂, with the free electrons' part, is 0.33.", "For light polarised along c, the ε₂ of the transitions between bands is already over 1 at 0.3 eV, the lowest energy that is looked at, so no onset is given. A clear window, in which it stays under 1 just above the plasmon, is looked for only where the plasmon lies under 5 eV.", "At 633 nm, depending on the polarisation, it reflects 61% along a, 64% along b and 65% along c, a contrast of 4 points.", "The absorption of a small sphere of it in water has no strong, clear peak between 0.5 and 5 eV, but rises to 135 μm² per μm³ by 5 eV. The sphere's plasmon needs ε₁ near −3.5 and a small ε₂."]}, "run_times": {"this_property": ["r²SCAN single point with independent-particle optics (14 atoms, 135 k-points, 217 bands, k·p interpolation between the k-points): 3.6 min on 4 vCPUs (AMD EPYC)."]}}